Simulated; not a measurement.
{"material": "amorphous SiO₂/largely crystalline HfO₂ with an oxide layer of 75% In and 25% Ho", "family": "dipole layers between amorphous silica and largely crystalline hafnia", "design": {"dopant": "Ho", "codopant": "In", "share": 75}, "added_cations_1e14_per_cm2": {"Ho": 1.81, "In": 5.44}, "method": "Learned potentials made this structure. NEP89 quenched the two films, and PET-MAD relaxed them, and then, with every mass set to 25 u, melted the middle of the stack at 5000 K, held it at 3200 K for 4.5 ps, cooled it to 1400 K in 9 ps and then to 100 K, and relaxed it. r²SCAN in our DFT code at 500 eV (PAW, Γ point, dipole correction) then relaxed it for up to 12 steps, towards 0.12 eV/Å. Atoms tagged 0 stayed where the potentials put them, and those tagged 2 moved as one body. The undoped stacks' and crystalline oxides' values were calculated beforehand in our DFT code, with the same PAW files. A threshold shift is the vacuum step of a blank, which is the same stack with a layer of HfO₂, less this stack's. The learned potential is poor for open 4f shells, so it melted Y in place of Ho, and only the DFT relaxation tells the two apart. There Ho is trivalent, with its 4f electrons held in the core, so their levels are left out of the gap.", "check_against_measurements": "This method missed its check: for six elements, differences between mean shifts were 0.32 V off, where 0.25 was allowed and predicting no change gives 0.44. That supports a large change's direction, and not its size. The other quantities are unchecked. No measured shift was compared for Ho. No measured shift was compared for In.", "limits": "There is no silicon channel, gate metal or fixed charge, and the layer was put at the interface by hand. The potentials have no explicit long-range electrostatics. PET-MAD's energies favour large dipoles more than r²SCAN's do, so it probably exaggerates differences between layers. The slab's free faces can set its gap. The melt's height is fixed by an assumed volume for each oxide, which the added thickness mostly repeats.", "note": "This is one small glass. Its step scatters from glass to glass by 0.6 to 1.2 V, depending on the layer, so only the mean of many is a prediction. A state's shares are as our DFT code divides it among the atoms, and another division would give other shares.", "caution": "Some of these results are doubtful; see the notes after them.", "zero_of_the_shifts": "The blank only adds HfO₂ to HfO₂, which should shift nothing, yet its vacuum step lies 0.26 ± 0.05 V from that of the stack with no layer, for an unknown cause. So the zero of these shifts is unsure by about that much, and those from the blank were mostly more negative than the measured ones. This layer's mean shift is negative from the blank and positive from the stack with no layer, so the calculation doesn't show which way it moves a threshold.", "threshold_shift_of_all_cells_V": {"mean": -0.193, "standard_error": 0.067, "cells": 126, "mean_from_the_stack_with_no_layer": 0.059}, "r2SCAN": {"vacuum_step_hafnia_less_silica_eV": -0.596, "slab_gap_eV": 3.409, "highest_filled_state_shares": {"O": 0.95, "Si": 0.0, "Hf": 0.04, "Ho": 0.0, "In": 0.0}, "lowest_empty_state_shares": {"O": 0.58, "Si": 0.02, "Hf": 0.03, "Ho": 0.02, "In": 0.34}, "threshold_shift_V": -0.923, "largest_force_left_eV_per_angstrom": 0.094, "dopants": {"Ho": {"effective_coordination_number": 5.53, "oxygen_bond_angstrom": 2.29, "share_of_its_oxygens_on_Si": 0.33, "share_of_its_oxygens_on_Hf": 0.75}, "In": {"effective_coordination_number": 5.16, "oxygen_bond_angstrom": 2.135, "share_of_its_oxygens_on_Si": 0.22, "share_of_its_oxygens_on_Hf": 0.74}}, "Si_O_Si_bridges": 44, "oxygens_on_one_Si": 8, "O_O_bonds": 0}, "structure_from_the_learned_potentials": {"cell_angstrom": [10.5, 10.5, 29.0], "elements": "O Si O Si O O O Si O O Si Si O O Si Si O Si O Si O O O O O O Si O O Si Si O Si O O O O O O O O O Si O Si Si Si Si O O O O O O O O Si Si O O O O Si Si O O Si O O O O Si O O Hf O Hf O O O O O O O Hf Hf O Hf O O O O O O O O O O O Hf O Hf O O O Hf Hf O Hf O Hf O O O O Hf O O O O O Hf Hf Hf O Hf O Hf O O O O O Hf Hf O Hf Hf Hf O Hf O Hf O O O O Ho O In In In O O O O O O In In O In Ho O", "tags": "10011010111001110001011000111001110010000001100101111000100010110011111012112111111111122212211122222221211122212221212122211111222121122221112211111111111111111111", "positions_angstrom": [[6.202, 1.338, 12.302], [8.084, 5.656, 6.54], [2.458, 1.23, 7.737], [0.373, 1.74, 11.805], [4.06, 6.112, 9.869], [4.621, 7.228, 5.446], [2.465, 3.12, 9.776], [8.967, 0.831, 7.125], [4.798, 9.672, 12.844], [5.411, 8.326, 10.459], [2.809, 3.388, 11.328], [7.81, 8.662, 6.742], [7.625, 8.585, 8.375], [8.397, 7.245, 10.48], [3.079, 6.369, 11.147], [6.495, 9.121, 9.514], [8.011, 5.58, 8.169], [2.859, 3.557, 5.708], [8.404, 7.239, 6.214], [8.408, 5.002, 14.944], [5.014, 1.647, 7.183], [9.746, 5.845, 15.171], [0.812, 0.953, 10.432], [6.356, 9.006, 6.11], [0.539, 3.223, 7.905], [4.599, 8.04, 7.909], [5.853, 2.519, 11.244], [8.499, 4.436, 13.377], [6.323, 7.554, 12.888], [5.016, 5.669, 5.86], [3.93, 6.607, 8.335], [7.436, 9.665, 10.738], [1.227, 7.395, 9.145], [2.679, 4.938, 11.761], [9.648, 1.973, 6.176], [4.716, 5.544, 7.438], [9.908, 9.409, 10.785], [10.43, 6.488, 8.893], [6.643, 5.344, 5.776], [5.637, 10.237, 8.699], [2.336, 6.854, 8.093], [2.965, 3.714, 7.319], [6.07, 1.26, 8.33], [6.984, 3.632, 11.474], [5.139, 8.225, 12.08], [10.417, 3.417, 6.386], [4.815, 8.59, 6.38], [8.6, 8.642, 11.288], [9.85, 0.458, 8.419], [8.768, 8.604, 12.901], [5.002, 1.204, 14.718], [1.716, 2.579, 12.213], [1.744, 7.125, 10.655], [3.967, 4.629, 5.113], [7.546, 1.38, 7.683], [0.984, 8.976, 8.985], [5.685, 0.372, 13.492], [3.644, 0.997, 6.595], [3.87, 9.921, 6.164], [9.304, 4.615, 6.156], [4.343, 2.964, 11.616], [1.226, 3.705, 5.404], [8.95, 6.057, 9.485], [8.545, 3.946, 11.815], [8.76, 9.914, 6.337], [3.258, 1.998, 5.348], [0.142, 10.213, 9.609], [5.056, 3.446, 16.336], [5.926, 2.12, 9.682], [9.546, 2.672, 11.662], [0.152, 9.58, 15.206], [2.073, 2.758, 8.271], [3.785, 7.328, 12.232], [3.277, 8.982, 22.066], [8.504, 3.63, 18.432], [8.559, 10.261, 19.829], [1.525, 7.867, 22.351], [1.584, 7.487, 20.137], [10.14, 2.116, 18.113], [1.472, 2.336, 20.123], [2.326, 0.389, 15.739], [8.458, 7.598, 20.163], [5.098, 2.205, 20.228], [6.71, 4.76, 18.177], [3.305, 0.765, 19.781], [3.295, 6.039, 19.737], [4.003, 7.014, 18.098], [10.276, 10.454, 23.454], [8.524, 4.052, 23.88], [5.023, 4.051, 23.887], [3.345, 1.962, 18.19], [8.527, 1.246, 23.829], [1.528, 9.306, 23.878], [5.105, 7.596, 20.28], [8.511, 5.024, 19.955], [10.259, 4.671, 18.178], [10.275, 8.982, 22.064], [8.524, 9.304, 23.88], [5.025, 6.495, 23.83], [3.277, 5.202, 23.456], [10.272, 1.205, 21.869], [3.277, 10.451, 23.456], [1.522, 6.496, 23.823], [8.512, 2.35, 20.151], [1.521, 1.247, 23.826], [10.263, 0.906, 19.759], [10.276, 6.124, 19.737], [8.383, 8.561, 16.171], [6.776, 10.452, 23.456], [3.278, 3.732, 22.065], [8.524, 2.616, 22.354], [10.337, 10.1, 17.928], [6.771, 3.733, 22.066], [3.277, 1.205, 21.874], [5.026, 9.303, 23.883], [0.348, 0.921, 16.415], [6.77, 6.456, 21.874], [1.784, 7.809, 16.584], [6.773, 8.984, 22.064], [1.503, 10.315, 19.934], [10.275, 6.454, 21.87], [8.524, 7.867, 22.354], [6.774, 5.201, 23.458], [9.231, 10.216, 14.064], [5.014, 5.028, 20.085], [8.405, 8.756, 18.36], [6.714, 9.962, 18.11], [5.122, 8.7, 18.588], [1.528, 4.054, 23.88], [3.277, 6.455, 21.872], [5.029, 1.246, 23.832], [6.957, 2.116, 18.068], [8.527, 6.493, 23.824], [1.476, 3.529, 18.433], [6.756, 6.122, 19.829], [10.276, 3.73, 22.065], [5.025, 7.865, 22.355], [1.527, 2.616, 22.352], [10.276, 5.202, 23.453], [10.08, 7.449, 18.17], [6.793, 0.883, 19.728], [5.049, 10.226, 20.0], [5.024, 2.615, 22.356], [6.774, 1.207, 21.872], [1.45, 2.72, 16.44], [9.072, 4.875, 10.588], [3.193, 4.597, 18.149], [5.394, 5.846, 16.704], [6.759, 7.366, 18.174], [3.254, 9.08, 15.924], [1.458, 8.728, 18.492], [3.436, 2.136, 15.997], [5.086, 8.125, 15.929], [7.047, 10.341, 14.268], [7.047, 5.935, 15.199], [1.488, 5.015, 19.951], [3.38, 9.68, 18.11], [10.477, 0.723, 12.977], [10.304, 7.583, 15.981], [4.972, 3.431, 18.57], [9.083, 1.196, 15.512], [6.907, 8.05, 14.77], [6.958, 1.948, 15.893], [8.198, 3.766, 16.032]]}, "structure_after_r2SCAN": {"cell_angstrom": [10.5, 10.5, 29.0], "elements": "O Si O Si O O O Si O O Si Si O O Si Si O Si O Si O O O O O O Si O O Si Si O Si O O O O O O O O O Si O Si Si Si Si O O O O O O O O Si Si O O O O Si Si O O Si O O O O Si O O Hf O Hf O O O O O O O Hf Hf O Hf O O O O O O O O O O O Hf O Hf O O O Hf Hf O Hf O Hf O O O O Hf O O O O O Hf Hf Hf O Hf O Hf O O O O O Hf Hf O Hf Hf Hf O Hf O Hf O O O O Ho O In In In O O O O O O In In O In Ho O", "tags": "10011010111001110001011000111001110010000001100101111000100010110011111012112111111111122212211122222221211122212221212122211111222121122221112211111111111111111111", "positions_angstrom": [[6.074, 1.083, 11.941], [8.084, 5.656, 6.54], [2.458, 1.23, 7.737], [0.568, 1.639, 11.684], [4.055, 6.094, 9.862], [4.621, 7.228, 5.446], [2.522, 3.144, 9.754], [8.967, 0.831, 7.125], [5.099, 9.399, 12.972], [5.389, 8.283, 10.411], [2.894, 3.407, 11.3], [7.81, 8.662, 6.742], [7.625, 8.585, 8.375], [8.42, 7.163, 10.401], [3.084, 6.361, 11.144], [6.486, 9.094, 9.504], [8.011, 5.58, 8.169], [2.859, 3.557, 5.708], [8.404, 7.239, 6.214], [9.07, 4.781, 14.666], [5.014, 1.647, 7.183], [10.4, 5.654, 14.709], [1.037, 0.856, 10.325], [6.356, 9.006, 6.11], [0.539, 3.223, 7.905], [4.599, 8.04, 7.909], [5.896, 2.481, 11.166], [8.972, 4.145, 13.156], [6.491, 7.219, 12.645], [5.016, 5.669, 5.86], [3.93, 6.607, 8.335], [7.427, 9.536, 10.773], [1.228, 7.395, 9.142], [2.664, 4.937, 11.755], [9.648, 1.973, 6.176], [4.716, 5.544, 7.438], [9.878, 9.459, 10.747], [10.43, 6.488, 8.893], [6.643, 5.344, 5.776], [5.637, 10.237, 8.699], [2.336, 6.854, 8.093], [2.965, 3.714, 7.319], [6.07, 1.26, 8.33], [7.149, 3.414, 11.537], [5.28, 8.017, 12.031], [10.417, 3.417, 6.386], [4.815, 8.59, 6.38], [8.651, 8.536, 11.206], [9.85, 0.458, 8.419], [8.982, 8.281, 12.771], [5.602, 1.002, 14.561], [1.851, 2.524, 12.158], [1.764, 7.149, 10.656], [3.967, 4.629, 5.113], [7.546, 1.38, 7.683], [0.984, 8.976, 8.985], [6.089, 0.178, 13.266], [3.644, 0.997, 6.595], [3.87, 9.921, 6.164], [9.304, 4.615, 6.156], [4.453, 3.079, 11.6], [1.226, 3.705, 5.404], [8.979, 5.988, 9.442], [8.746, 3.72, 11.628], [8.76, 9.914, 6.337], [3.258, 1.998, 5.348], [0.172, 10.215, 9.576], [5.802, 3.29, 15.861], [5.911, 2.244, 9.577], [9.716, 2.46, 11.329], [0.893, 9.349, 14.724], [2.073, 2.758, 8.271], [3.85, 7.257, 12.246], [4.078, 8.632, 21.55], [9.284, 3.345, 17.961], [9.363, 9.939, 19.308], [2.326, 7.518, 21.835], [2.36, 7.177, 19.604], [10.959, 1.851, 17.664], [2.272, 2.008, 19.636], [3.008, 0.239, 15.265], [9.274, 7.28, 19.634], [5.878, 1.879, 19.726], [7.446, 4.492, 17.705], [4.085, 0.459, 19.261], [4.06, 5.74, 19.257], [4.702, 6.762, 17.641], [11.077, 10.105, 22.938], [9.326, 3.702, 23.364], [5.824, 3.702, 23.371], [4.075, 1.733, 17.709], [9.328, 0.896, 23.313], [2.329, 8.956, 23.362], [5.918, 7.303, 19.75], [9.288, 4.729, 19.455], [11.033, 4.407, 17.692], [11.076, 8.632, 21.548], [9.325, 8.954, 23.364], [5.826, 6.145, 23.314], [4.078, 4.852, 22.94], [11.074, 0.855, 21.353], [4.078, 10.101, 22.94], [2.323, 6.146, 23.307], [9.294, 2.017, 19.647], [2.322, 0.898, 23.31], [11.077, 0.576, 19.262], [11.045, 5.844, 19.21], [9.118, 8.388, 15.604], [7.577, 10.103, 22.94], [4.079, 3.382, 21.549], [9.325, 2.267, 21.838], [11.184, 9.834, 17.426], [7.572, 3.383, 21.55], [4.078, 0.855, 21.358], [5.827, 8.953, 23.367], [1.078, 0.707, 15.939], [7.571, 6.106, 21.358], [2.611, 7.58, 15.992], [7.574, 8.634, 21.548], [2.31, 9.98, 19.444], [11.076, 6.104, 21.354], [9.325, 7.518, 21.838], [7.575, 4.851, 22.942], [9.694, 9.878, 13.942], [5.783, 4.734, 19.597], [9.178, 8.468, 17.854], [7.514, 9.69, 17.601], [5.897, 8.429, 18.023], [2.329, 3.704, 23.364], [4.078, 6.105, 21.356], [5.83, 0.896, 23.316], [7.679, 1.854, 17.604], [9.328, 6.143, 23.308], [2.247, 3.256, 17.979], [7.529, 5.844, 19.313], [11.078, 3.38, 21.549], [5.826, 7.515, 21.839], [2.328, 2.266, 21.836], [11.077, 4.852, 22.937], [10.865, 7.185, 17.612], [7.585, 0.564, 19.225], [5.832, 9.922, 19.464], [5.826, 2.265, 21.84], [7.575, 0.857, 21.356], [2.128, 2.571, 15.944], [9.13, 4.741, 10.442], [3.978, 4.338, 17.63], [5.992, 5.536, 16.307], [7.547, 7.094, 17.658], [3.999, 8.962, 15.339], [2.294, 8.425, 17.942], [4.089, 2.046, 15.568], [5.819, 7.973, 15.631], [7.58, 10.313, 13.798], [7.703, 5.678, 14.908], [2.264, 4.706, 19.467], [4.161, 9.46, 17.572], [10.713, 0.635, 12.849], [11.128, 7.356, 15.457], [5.758, 3.146, 18.118], [9.642, 0.846, 15.333], [7.511, 7.712, 14.376], [7.618, 1.772, 15.472], [8.984, 3.525, 15.723]]}, "notes_on_the_results": {"known_limit": "Where our DFT code holds a lanthanide's 4f shell in the core, it uses pslibrary's PAW files with an added f projector. That projector was set by agreement with VASP, so a repeat in VASP isn't wholly independent. "}, "run_times": ["melt and quench of 2 cells with the learned potential PET-MAD, 64 runs (164 atoms): 1,989 to 6,169 s each on 4 vCPUs (AMD EPYC, Intel Xeon).", "r²SCAN relaxation in our DFT code, 128 runs (164 atoms): 141 to 1,187 s each on 16 vCPUs (AMD EPYC, Intel Xeon).", "HSE06 single point in our DFT code, 4 runs (164 atoms): 423 to 1,317 s each on 16 vCPUs (AMD EPYC, Intel Xeon)."]}